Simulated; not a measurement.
{"formula": "Ba2Cu2Cd2S5", "space_group": "C2/m", "property": "point defect", "of": {"defect": "S vacancy", "site": ["S", "2a", 0, 0, 0]}, "method": {"name": "HSE06 supercell at one k-point, with the atoms held where r²SCAN left them after a search in PBEsol, and corrected for its size", "program": "VASP 6.6.1, with our DFT code for the band gap and the permittivities, and pydefect 0.10.1 for the correction", "known_error": "Seven anion vacancies' levels were 0.5 eV from measured ones on average."}, "notes": ["Only the nearest neighbours are listed, so longer bonds may be left out.", "The remaining notes are on the crystal's structure and ground state.", "r²SCAN puts Cu's and Ag's filled d levels too high, so such a compound's gap is typically 0.6 to 1.1 eV too narrow, and can close."], "caution": "Some of these results are doubtful; see the notes after them.", "values": {"host_band_gap_eV": 2.19, "stable_charges": [2, 0], "further_charges_may_be_stable": true, "transition_levels": [{"charges": "+2/0", "above_valence_band_eV": 1.05, "below_conduction_band_eV": 1.14}]}, "structure": {"cell": {"a": 14.717, "b": 4.102, "c": 9.204, "beta": 113.58}, "sites": [["Ba", "4i", 0.3298, 0, 0.8038], ["Cu", "4i", 0.3759, 0, 0.4533], ["Cd", "4i", 0.0503, 0, 0.7572], ["S", "2a", 0, 0, 0], ["S", "4i", 0.1285, 0, 0.4409], ["S", "4i", 0.3369, 0, 0.1852]], "relaxed_in": "r²SCAN", "starting_structure": "a calculated one from the Open Quantum Materials Database"}, "ground_state": {"method": "r²SCAN", "program": "our DFT code", "energy_above_hull_meV_per_atom": 9, "magnetic_order": "none"}, "notes_on_the_results": {"notes": ["Charges from +2 to −2 were calculated, in a supercell of 55 atoms whose images lie 10.1 Å apart. There, at one mean-value k-point, away from Γ, VASP relaxed 13 defect structures with PBEsol, and then, with r²SCAN, the best at each charge that the defect held. A relaxation stops, often at its first step in the second functional, once it is predicted to gain under 4 meV more in the first or 8 meV in the second, and that gain is counted. One that runs out of steps may have up to 50 meV left. The size correction (after Kumagai and Oba) uses a static permittivity of 11.6 to 19.9 by axis. Of three sites it is on the one that is lowest at a charge of +2, by 0.75 and 0.89 eV in PBEsol. Its other charges were started only there, and on another site its levels may differ.", "VASP then ran HSE06 on five of the defect's structures and on the perfect cell, with the atoms held. Those are the states that were stable in r²SCAN or might become so, and the hybrid hasn't tested any other charge. The valence-band top is the perfect cell's highest level, moved by r²SCAN's step from its k-point to the true top, and the gap of 2.2 eV is HSE06's by our DFT code.", "As the Fermi level rises through the gap, the defect's charge seems to go from +2 to 0. (+2/0) lies 1.05 eV above the valence-band top and 1.14 eV below the conduction-band bottom. It takes more than one electron at once (negative U), and there the charge +1 lies 0.30 eV higher. No negative state was found to be stable in the gap (though the crossing (0/−1) lies only 0.02 eV inside the conduction band).", "Counting from the valence-band top, the study from r²SCAN's energies, in the same gap, has (+2/0) at 0.93 eV; (0/−1) at 2.13 eV.", "At a charge of +2, its 2 nearest Cd (at first 2.62 Å away) move about 0.7 Å outwards, and its 4 nearest Ba (at first 3.18 Å away) move about 0.15 Å outwards. At a charge of 0, one Cd atom nearby moves 1.0 Å towards the site, and then has 3 S at 2.65 to 2.70 Å, while one other Cd atom moves 1.0 Å towards the site.", "The study in r²SCAN has these doubts, which the hybrid hasn't tested. A separate search, for the crystal's doping limits, found this defect lower, with a formation energy at the valence-band top of 4.12 eV at a charge of −1, 5.83 eV at −2 and 8.39 eV at −3, though perhaps on another site. So a stable charge or a level may be missing or wrong here."]}, "run_times": {"this_property": ["Our DFT code, r²SCAN single point (11 atoms, 36 k-points): 12 s on 4 vCPUs (Intel Xeon).", "Our DFT code, HSE06 single point with band energies (11 atoms, 60 k-points, bands at 5 k-points): 3.1 min on 16 vCPUs (Intel Xeon).", "Our DFT code, r²SCAN single point with band energies (11 atoms, 108 k-points, bands at 4 k-points): 21 s on 4 vCPUs (Intel Xeon).", "Our DFT code, r²SCAN DFPT Γ-point phonons, permittivity and Born charges with their ground state (11 atoms, 108 k-points, further k-points of its own for the field's response): 80 s on 16 vCPUs (AMD EPYC).", "pydefect, finite-size charge corrections, 19 runs: 2 to 3 s each on 4 vCPUs, summing to 45 s.", "Its runs, timed or not, include those on the perfect crystal, and the semilocal search for the defect's structures."]}}